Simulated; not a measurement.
{"formula": "Fe5Al3", "space_group": "Im-3m", "property": "electric field gradients and quadrupole couplings", "method": {"name": "r²SCAN", "program": "dft", "known_error": "In our tests on 74 crystals, none a known magnet or with a U, 83 quadrupole couplings lay typically 10% from the measured ones, but small ones can be far off, and in four salts with nearly degenerate d orbitals Fe's Mössbauer splittings were mostly 1.6 to 3 times too large."}, "notes": ["The gradients are for atoms at rest. Vzz is the tensor's principal value of largest size. A coupling is the size of eQVzz/h, for the isotope's tabulated quadrupole moment Q (Stone, IAEA, INDC(NDS)-0833, 2021). A site's number counts its element's sites in the structure's order.", "The gradients are those of the magnetic state, whose order, uneven filling of the orbitals or slight distortion can give a site a gradient or an asymmetry that the structure's symmetry forbids. Where it makes a site's atoms differ, the largest is given. An NQR line leaves out the hyperfine field of that order, which would split it.", "The remaining notes are on the crystal's structure and ground state.", "r²SCAN puts the magnetic metals Cr, Fe and Co too low in energy beside many of their compounds, so one that has been made can seem unstable, most of all where that element is among its competing phases.", "r²SCAN can give a metal moments that are too large, or that the real one lacks, and can choose the wrong order."], "caution": "The crystal's structure or ground state is in some doubt; see the notes after the results.", "structure": {"cell": {"a": 5.845}, "sites": [["Fe", "2a", 0, 0, 0], ["Fe", "8c", 0.25, 0.25, 0.25], ["Al", "6b", 0, 0.5, 0.5]], "relaxed_in": "r²SCAN", "starting_structure": "a calculated one from the Alexandria database"}, "values": {"sites": {"Fe1": {"Vzz_1e21_V_per_m2": 0.0}, "Fe2": {"Vzz_1e21_V_per_m2": -4.47, "asymmetry": 0.0}, "Al": {"Vzz_1e21_V_per_m2": -1.11, "asymmetry": 0.0, "Vzz_axis": "along ⟨100⟩", "isotope": "27Al", "quadrupole_coupling_size_MHz": 3.94, "highest_NQR_line_MHz": 1.18}}}, "ground_state": {"method": "r²SCAN", "program": "dft", "energy_above_hull_meV_per_atom": 101, "magnetic_order": "ferromagnetic"}, "notes_on_the_results": {"notes": ["Among the atoms of Al, Vzz lies along 3 different directions.", "By Löwdin's projections, Al's p orbital along the axis of Vzz holds 1.02 electrons, and the two across it 0.82 each on average. These counts move charge from anions to cations, so they compare only between sites with like neighbours, and to about 0.03 electron. In our tests such counts followed large changes of a gradient, but not always those of about 10%.", "At Fe2, a coarser mesh of k-points may change the gradient by up to a quarter, or by 0.04 × 10²¹ V/m² where it is small.", "The remaining notes are on the crystal's structure and ground state.", "Another structure of this formula, one built by analogy with a form of Ni₅Al₃, in space group Cmmm, lies 52 meV per atom below the crystal."]}, "run_times": {"this_property": ["r²SCAN single point with electric field gradients (8 atoms, 16×16×16 k-mesh, spin-polarised): 23 s on 16 vCPUs (AMD EPYC).", "r²SCAN single point with electric field gradients (8 atoms, 13×13×13 k-mesh, spin-polarised): 41 s on 4 vCPUs (AMD EPYC).", "r²SCAN single point (8 atoms, 10×10×10 k-mesh, spin-polarised): 23 s on 4 vCPUs (AMD EPYC).", "Together these used 10 vCPU-minutes."]}}